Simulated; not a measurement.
{"formula": "Ca3IrZn", "space_group": "P2_1/c", "property": "Mössbauer parameters", "of": {"nucleus": "193Ir"}, "method": {"name": "r²SCAN", "program": "dft", "known_error": "These runs use's own PAW data, which differ from the ground state's."}, "notes": ["Spin–orbit coupling is left out, which can move the gradients at and beside Ir. In our tests it moved some heavy elements' by next to nothing, and Bi's in Bi₂Se₃ by over half."], "values": {"sites": {"Ir": {"isomer_shift_mm_per_s": 1.88, "quadrupole_splitting_mm_per_s": -2.54, "Vzz_1e21_V_per_m2": -15.6, "asymmetry": 0.57, "Vzz_axis": "at 14° to its shortest bond (to Zn)"}}}, "structure": {"cell": {"a": 6.774, "b": 7.729, "c": 10.005, "beta": 92.3}, "sites": [["Ca", "4e", 0.1663, 0.1379, 0.4139], ["Ca", "4e", 0.2044, 0.5417, 0.6085], ["Ca", "4e", 0.2844, 0.5156, 0.2259], ["Ir", "4e", 0.0566, 0.7297, 0.8548], ["Zn", "4e", 0.4085, 0.6944, 0.9316]], "relaxed_in": "r²SCAN", "starting_structure": "a calculated one from the Alexandria database"}, "ground_state": {"method": "r²SCAN", "program": "dft", "energy_above_hull_meV_per_atom": 46, "magnetic_order": "none"}, "notes_on_the_results": {"notes": ["The parameters are for atoms at rest. Velocities are for the γ ray of 73 keV. The splitting has the sign of eQVzz, for the ground level's tabulated quadrupole moment Q of +751 mb (Stone, IAEA, INDC(NDS)-0833, 2021).", "By Löwdin's projections in the DFT code, Ir's d orbitals hold 8.44 electrons, and dxy + dx²−y² − (dxz + dyz)/2 − dz² is +0.04, with z along the axis of Vzz. These counts move charge from anions to cations, so they compare only between sites with like neighbours, and to about 0.03 electron. A positive imbalance makes Vzz more positive, but uneven p orbitals, which aren't counted, often outweigh it.", "The isomer shift is against Ir metal, from the density at the nucleus by a straight line that is fitted to the measured shifts of 7 sites. So few sites make the known error itself unsure, and five of them are complex ions, which we calculated in salts of our own choice."]}, "run_times": {"this_property": ["r²SCAN single point with electric field gradients (20 atoms, 400 k-points): 48 s on 16 vCPUs (Intel Xeon).", "r²SCAN single point with electric field gradients on a coarser k-mesh as a check (20 atoms, 180 k-points): 63 s on 4 vCPUs (Intel Xeon).", "r²SCAN single point (20 atoms, 180 k-points): 51 s on 16 vCPUs (Intel Xeon).", "Together these used 31 vCPU-minutes."]}}